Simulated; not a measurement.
{"formula": "SrIrAl2", "space_group": "Cmcm", "property": "relaxed structure and formation energy", "method": {"name": "r²SCAN", "program": "dft", "known_error": "On alloys and other crystals with few anions or none in our tests, it missed measured formation enthalpies by 0.05 eV per atom and volumes by 1.5% on average. Its competing phases and elements may have used one too. Put on one zero, their energies agreed within 0.13 meV per atom in nine of ten, but about one magnetic run in fifty ended in another state."}, "notes": ["A learned potential took the relaxation's first steps, and DFT finished it. No distortion of lower symmetry was looked for, except any that an order of spins or orbitals brings, so the crystal may be unstable against one.", "The values with spin–orbit coupling rest on a further run, with no atom moved. All the others leave it out.", "The hull is built from a list of measured and predicted phases of these elements, in the same method. Most of those were relaxed by a learned potential and then loosely by DFT, which in a few left the potential's cell as it was.", "In our tests the cohesive energies of 22 transition metals missed by 0.4 eV per atom on average, and a compound carries its elements' errors in proportion.", "The states at the Fermi level are averaged over about 0.1 eV.", "The formation energy is relative to fcc Sr (ferromagnetic in r²SCAN, unlike the real metal; the moments lower it by about 8 meV per atom), fcc Ir and fcc Al.", "Our list of phases has no other structure of this formula, so none was compared."], "structure": {"cell": {"a": 4.23, "b": 11.535, "c": 7.287}, "sites": [["Sr", "4c", 0, 0.0491, 0.25], ["Ir", "4c", 0, 0.7816, 0.25], ["Al", "8f", 0, 0.3134, 0.0631]], "relaxed_in": "r²SCAN", "before_relaxation": {"source": "a calculated one from the Alexandria database", "space_group": "Cmcm", "cell": {"a": 4.251, "b": 11.534, "c": 7.294}, "sites": [["Sr", "4c", 0, 0.0507, 0.25], ["Ir", "4c", 0, 0.783, 0.25], ["Al", "8f", 0, 0.3168, 0.0615]]}}, "values": {"formation_energy_eV_per_atom": -0.721, "energy_above_hull_meV_per_atom": 0, "cohesive_energy_eV_per_atom": 4.75, "band_gap_eV": 0.0, "states_at_fermi_level_per_eV_per_atom": 0.41, "unenhanced_sommerfeld_coefficient_mJ_per_K2_per_mol_of_atoms": 0.96, "density_g_per_cm3": 6.24, "volume_Å3_per_atom": 22.22, "magnetic_order": "none", "formation_energy_with_spin_orbit_eV_per_atom": -0.712, "band_gap_with_spin_orbit_eV": 0.0, "states_at_fermi_level_with_spin_orbit_per_eV_per_atom": 0.4, "dimensions_of_bonding": 3, "is_polar": false, "nearest_neighbours_Å": {"Ir–Al": 2.53, "Sr–Ir": 3.09}, "neighbours": {"Sr": "3 Ir (1 at 3.09 and 2 at 3.42 Å), 10 Al (2 at 3.34, 4 at 3.49 and 4 at 3.70 Å) and 2 Sr at 3.81 Å", "Ir": "6 Al (2 at 2.53 and 4 at 2.54 Å) and 3 Sr (1 at 3.09 and 2 at 3.42 Å)", "Al": "3 Ir (1 at 2.53 and 2 at 2.54 Å), 3 Al (1 at 2.72 and 2 at 2.73 Å) and 5 Sr (1 at 3.34, 2 at 3.49 and 2 at 3.70 Å)"}, "lowest_mixture_of_other_formulas": [{"formula": "SrIr2Al3", "space_group": "Cmcm", "share_of_atoms": 0.5, "formation_energy_eV_per_atom": -0.823, "structure_is_from": "Alexandria"}, {"formula": "Sr2Ir3Al9", "space_group": "Cmcm", "share_of_atoms": 0.389, "formation_energy_eV_per_atom": -0.737, "structure_is_by_analogy": true}, {"formula": "Sr", "share_of_atoms": 0.111}], "energy_above_that_mixture_meV_per_atom": -23}, "notes_on_the_results": {"notes": ["The relaxed crystal is itself among the listed phases, one built by analogy with a form of SrIrIn₂.", "No lower state came from starting with parallel or opposed spins."]}, "run_times": {"relaxation_and_ground_state": ["The learned potential PET-MAD, first guess at the structure, which DFT may not use (8 atoms): 13 s on 4 vCPUs (AMD EPYC).", "r²SCAN single point, 6 runs (8 atoms): from 8 s (48 k-points, spin-polarised) to 27 s (192 k-points, spin-polarised, light settings) on 4 vCPUs (AMD EPYC), summing to 1.7 min.", "r²SCAN single point, 4 runs (16 atoms, 96 k-points, spin-polarised, light settings): 10 to 14 s each on 16 vCPUs (AMD EPYC), summing to 47 s.", "r²SCAN relaxation, 2 runs (8 atoms): 10 s (240 k-points, 6 steps) and 15 s (540 k-points, 5 steps) on 16 vCPUs (AMD EPYC).", "r²SCAN single point with band energies (8 atoms, 240 k-points, bands at 244 k-points): 14 s on 16 vCPUs (AMD EPYC).", "r²SCAN single point with density of states (8 atoms, 108 k-points, 864-point k-mesh for the density of states): 17 s on 4 vCPUs (AMD EPYC).", "r²SCAN+SOC single point with density of states (8 atoms, 108 k-points, 864-point k-mesh for the density of states): 18 s on 16 vCPUs (AMD EPYC).", "Together these used 36 vCPU-minutes."]}}